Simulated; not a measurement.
{"formula": "Na3Mg2NpO6", "space_group": "C2/m", "property": "refractive index and optical absorption", "method": {"name": "r²SCAN by independent particles, moved to HSE06's gap, without excitons, local fields, phonons or spin–orbit coupling", "program": "dft", "known_error": "We have no test on magnets, and in our tests on 54 other crystals with direct gaps over 1.2 eV, it missed the refractive index measured below the gap by 3% on average."}, "notes": ["Spin–orbit coupling, which is left out, splits a partly filled f shell, and may change the gap and this spectrum markedly.", "The onsets share the error of HSE06's gap. We have no test on such magnets, and in our tests on four magnetic dioxides of actinides HSE06 missed the measured gap by 0.3 eV on average.", "Coordinates of k are in the reciprocal axes of the conventional cell.", "The remaining notes are on the crystal's structure and ground state.", "A partly filled 5f shell has several states in r²SCAN, and a calculation can end in one that is up to 0.1 eV per atom above the lowest, with another gap and another ranking of the magnetic orders.", "The ground state's moments on neptunium are the spins alone, without the orbital moments that spin–orbit coupling brings. The real moments on neptunium, and their order, may be quite different, or they may vanish.", "r²SCAN puts the filled 5f levels of neptunium too high and the empty ones too low, so the real gap may be much wider than r²SCAN's, as it was by 1.5 to 2 eV in our tests of three dioxides.", "r²SCAN can choose the wrong magnetic order, or give one to a crystal that really has none."], "caution": "Some of these results are doubtful; see the notes after them.", "values": {"refractive_index_at_long_wavelengths": 1.79, "electronic_permittivity": 3.21, "refractive_index_at_589_nm": 1.82, "refractive_index_at_589_nm_by_polarisation": {"nearly perpendicular to the ab plane": 1.77, "at 7° from a": 1.84, "along b": 1.85}, "birefringence_at_long_wavelengths": 0.072, "birefringence_at_589_nm": 0.079, "abbe_number": 38, "onset_of_direct_absorption_at_1_per_μm_eV": 3.23, "onset_above_band_gap_eV": 0.14, "onset_of_direct_absorption_at_10_per_μm_eV": 5.81, "direct_absorption_at_589_nm_per_μm": 0, "efficiency_of_an_ideal_solar_cell_0.5_μm_thick_by_direct_absorption_percent": 1.4}, "structure": {"cell": {"a": 5.493, "b": 9.504, "c": 5.706, "beta": 108.17}, "sites": [["Na", "2a", 0, 0, 0], ["Na", "4g", 0, 0.3247, 0], ["Mg", "4h", 0, 0.167, 0.5], ["Np", "2d", 0, 0.5, 0.5], ["O", "4i", 0.2352, 0, 0.7069], ["O", "8j", 0.2373, 0.3337, 0.7082]], "relaxed_in": "r²SCAN", "starting_structure": "a calculated one from the Alexandria database"}, "ground_state": {"method": "r²SCAN", "program": "dft", "energy_above_hull_meV_per_atom": 42, "magnetic_order": "ferromagnetic", "kind_of_order_is_decided_in_this_method": false}, "notes_on_the_results": {"notes": ["Every transition is moved up by 2.02 eV, which makes the least direct gap 3.10 eV, as in HSE06. That is also its band gap.", "The transition across r²SCAN's least direct gap, at the zone-boundary point k = (0, 0, 0.5), is forbidden or nearly so: its Kane energy 2|p|²/m is under 0.01 eV. No transition at that point up to 3.0 eV higher has a mean Kane energy of 1 eV.", "Some polarisation reaches 1 per μm at 3.19 eV, and each has done so by 3.63 eV. But they don't all reach it at once until 5.70 eV.", "Up to 10 eV, the mean ε₂, smoothed by 0.1 eV, has peaks of 1.9 at 6.6 eV, 3.7 at 7.5 eV and 3.7 at 8.0 eV.", "Sunlight (AM1.5G) offers 1.4 mA/cm² above the band gap of 3.10 eV, of which a film 500 nm thick on a mirror, with no reflection at its front, absorbs 0.5. With only the radiative loss of a perfect absorber with that gap, a film's efficiency would be 1.4%. That is as uncertain as the absorption near the edge.", "The shift exceeds the gap that it corrects, so the strength of the absorption near the edge is uncertain. Where that absorption is strong, the index is uncertain too, even at long wavelengths. In a magnet one shift for all transitions is crude, and those within an ion's own shell, which colour many such crystals, are missing. With Np, spin–orbit coupling could lower the edge by anything from almost nothing to about 1.2 eV, and no value from this spectrum is corrected for that. If p, d or f levels of Np form a band edge, spin–orbit coupling mixes them, which can brighten a weak or forbidden transition, though not one that parity forbids, and can shrink the spread between polarisations. r²SCAN misplaces the f levels of Np, so the transitions from or to them are unreliable.", "The remaining notes are on the crystal's structure and ground state.", "The magnetic order is undecided, since the lowest states are too close to rank with confidence."]}, "run_times": {"this_property": ["HSE06 single point with band energies, 2 runs (12 atoms, 63 k-points, bands at 5 k-points, spin-polarised): 5.0 to 5.7 min each on 16 vCPUs (Intel Xeon).", "PBEsol+U single point, 2 runs (12 atoms, 3×3×3 k-mesh, spin-polarised): 11 to 18 s each on 4 vCPUs (Intel Xeon).", "PBEsol+U search for the lowest filling of the orbitals (12 atoms, 3×3×3 k-mesh, spin-polarised, light settings): 39 s on 4 vCPUs (Intel Xeon).", "r²SCAN single point with independent-particle optics, 2 runs (12 atoms, 294 k-points, spin-polarised): 39 s (1 k-point for the optics, 28 empty bands) and 3.8 min (45 empty bands, k·p interpolation between the k-points) on 16 vCPUs (Intel Xeon).", "Together these used 4.1 vCPU-hours."]}}